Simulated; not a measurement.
{"formula": "Nb2PdTe4", "space_group": "C2/m", "property": "relaxed structure and formation energy", "method": {"name": "r²SCAN", "program": "dft", "known_error": "On compounds other than oxides and halides in our tests, it missed measured formation enthalpies by 0.06 eV per atom and volumes by 1.6% on average. Its competing phases and elements may have used any of our builds. Put on one zero, their energies agreed within 0.13 meV per atom in nine of ten, but about one magnetic run in fifty ended in another state."}, "notes": ["A learned potential took the relaxation's first steps, and DFT finished it. No distortion of lower symmetry was looked for, except any that an order of spins or orbitals brings, so the crystal may be unstable against one.", "The values with spin–orbit coupling rest on a further run, with no atom moved. All the others leave it out.", "The hull is built from a list of measured and predicted phases of these elements, in the same method. Most of those were relaxed by a learned potential and then loosely by DFT, which in a few left the potential's cell as it was.", "In our tests the cohesive energies of 22 transition metals missed by 0.4 eV per atom on average, and a compound carries its elements' errors in proportion.", "The states at the Fermi level are averaged over about 0.1 eV.", "A label such as Te1 counts that element's sites, in the structure's order.", "Our list of phases has no other structure of this formula, so none was compared."], "structure": {"cell": {"a": 14.677, "b": 3.737, "c": 6.842, "beta": 116.05}, "sites": [["Pd", "2a", 0, 0, 0], ["Nb", "4i", 0.2554, 0, 0.3227], ["Te", "4i", 0.1, 0, 0.4461], ["Te", "4i", 0.357, 0, 0.0211]], "relaxed_in": "r²SCAN", "before_relaxation": {"source": "a calculated one from the Alexandria database", "space_group": "C2/m", "cell": {"a": 14.817, "b": 3.682, "c": 6.848, "beta": 115.2}, "sites": [["Pd", "2a", 0, 0, 0], ["Nb", "4i", 0.2567, 0, 0.3243], ["Te", "4i", 0.0984, 0, 0.4422], ["Te", "4i", 0.3553, 0, 0.0222]]}}, "values": {"formation_energy_eV_per_atom": -0.487, "energy_above_hull_meV_per_atom": 46, "cohesive_energy_eV_per_atom": 4.21, "band_gap_eV": 0.0, "states_at_fermi_level_per_eV_per_atom": 0.59, "unenhanced_sommerfeld_coefficient_mJ_per_K2_per_mol_of_atoms": 1.38, "density_g_per_cm3": 7.91, "volume_Å3_per_atom": 24.09, "magnetic_order": "none", "formation_energy_with_spin_orbit_eV_per_atom": -0.481, "band_gap_with_spin_orbit_eV": 0.0, "states_at_fermi_level_with_spin_orbit_per_eV_per_atom": 0.58, "dimensions_of_bonding": 3, "is_polar": false, "nearest_neighbours_Å": {"Nb–Te": 2.75, "Pd–Te": 2.75}, "neighbours": {"Pd": "6 Te (2 at 2.75 and 4 at 2.86 Å) [PdTe₆ octahedron, angles 82 to 98°]", "Nb": "6 Te at 2.75 to 3.03 Å and 2 Nb at 3.12 Å [NbTe₆ octahedron, uneven bonds, angles 74 to 111°]", "Te1": "1 Pd at 2.75 Å and 3 Nb (2 at 2.75 and 1 at 2.76 Å)", "Te2": "2 Pd at 2.86 Å and 3 Nb (2 at 2.89 and 1 at 3.03 Å)"}, "shortest_distances_of_other_pairs_Å": {"Pd–Nb": 3.41, "Pd–Pd": 3.74}, "lowest_mixture_of_other_formulas": [{"formula": "Nb2Pd3Te5", "space_group": "Pnma", "share_of_atoms": 0.476, "formation_energy_eV_per_atom": -0.515, "structure_is_by_analogy": true}, {"formula": "NbTe2", "space_group": "P6_3/mmc", "share_of_atoms": 0.357, "formation_energy_eV_per_atom": -0.546, "structure_is_by_analogy": true}, {"formula": "Nb3Te4", "space_group": "P6_3/m", "share_of_atoms": 0.167, "formation_energy_eV_per_atom": -0.559, "structure_is_from": "the Materials Project"}], "energy_above_that_mixture_meV_per_atom": 46}, "notes_on_the_results": {"notes": ["Through its 6 Te, Pd shares faces with 2 Nb, edges with 2 Pd, and corners with 12 Nb. Through its 6 Te, Nb shares a face with 1 Pd, edges with 6 Nb, and corners with 6 Pd.", "The formation energy is relative to fcc Pd (ferromagnetic in r²SCAN, unlike the real metal; the moments lower that metal by about 10 meV per Pd atom), bcc Nb and trigonal Te.", "The NbTe₂ in the mixture lies 8 meV per atom below a measured form, which is in space group C2/m (COD 2310357).", "No lower state came from starting with parallel or opposed spins. The first, coarse run had moments, which died in the relaxation."]}, "run_times": {"relaxation_and_ground_state": ["The learned potential PET-MAD, first guess at the structure, which DFT may not use (7 atoms): 14 s on 4 vCPUs (AMD EPYC).", "r²SCAN single point, 9 runs (7 atoms): from 10 s (200 k-points, light settings) to 33 s (200 k-points, spin-polarised, light settings) on 4 vCPUs (AMD EPYC), summing to 2.8 min.", "r²SCAN single point, 5 runs: from 11 s (7 atoms, 540 k-points) to 19 s (14 atoms, 96 k-points, spin-polarised, light settings) on 16 vCPUs (AMD EPYC), summing to 71 s.", "r²SCAN relaxation, 3 runs (7 atoms): from 22 s (540 k-points, 5 steps) to 33 s (240 k-points, spin-polarised, 7 steps) on 16 vCPUs (AMD EPYC), summing to 85 s.", "r²SCAN single point with band energies (7 atoms, 288 k-points, bands at 372 k-points): 15 s on 16 vCPUs (AMD EPYC).", "r²SCAN single point with density of states (7 atoms, 135 k-points, 1,080-point k-mesh for the density of states): 10 s on 16 vCPUs (AMD EPYC).", "r²SCAN+SOC single point with density of states (7 atoms, 135 k-points, 1,080-point k-mesh for the density of states): 36 s on 16 vCPUs (AMD EPYC).", "Together these used 70 vCPU-minutes."]}}